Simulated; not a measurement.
{"formula": "Ag4P2S7", "space_group": "C2/c", "property": "surface energy and band edges", "of": {"face": "(0 0 1)", "termination": "Ag, with S at 0.16 Å beneath it as cut"}, "method": {"name": "r²SCAN on a slab, with HSE06 for the band edges that are marked so", "program": "dft", "known_error": "In our tests on ten faces, ionisation energies were on average 0.4 eV off in HSE06 and 0.8 in r²SCAN, and up to 1.1 and 1.7 too low (MgO), and seven faces' affinities 0.3 and 0.4 eV off on average, and up to 0.9 and 1.2; the surface energy is untested."}, "notes": ["The slab is bare and stoichiometric. A learned potential (PET-OMat) chose its cut and starting positions, from which r²SCAN relaxed it, with its middle held. A reconstruction may have been missed.", "The remaining notes are on the crystal's structure and ground state.", "r²SCAN puts Cu's and Ag's filled d levels too high, so such a compound's gap is typically 0.6 to 1.1 eV too narrow, and can close."], "caution": "Some of these results are doubtful; see the notes after them.", "structure": {"cell": {"a": 10.881, "b": 6.547, "c": 16.333, "beta": 106.73}, "sites": [["Ag", "8f", 0.0394, 0.2153, 0.0538], ["Ag", "8f", 0.2421, 0.2084, 0.662], ["P", "8f", 0.1088, 0.1779, 0.8567], ["S", "4e", 0, -0.0024, 0.25], ["S", "8f", 0.0047, 0.3654, 0.5993], ["S", "8f", 0.1731, 0.064, 0.4359], ["S", "8f", 0.2439, 0.1786, 0.1766]], "relaxed_in": "r²SCAN", "starting_structure": "a measured one from the Crystallography Open Database", "slab": {"atoms": 52, "thickness_A": 31.3, "surface_cell": {"a": 6.35, "b": 6.35, "gamma": 117.9}}}, "values": {"surface_energy_J_per_m2": 0.14, "ionisation_energy_eV": 5.96, "electron_affinity_eV": 3.77, "ionisation_energy_hse06_eV": 6.43, "electron_affinity_hse06_eV": 3.52, "gap_at_face_eV": 2.19, "tensile_surface_stress_averaged_over_directions_N_per_m": -0.3, "outer_atoms_move_out_from_slab_middle_A": {"Ag": -1.03}}, "ground_state": {"method": "r²SCAN", "program": "dft", "energy_above_hull_meV_per_atom": 0, "magnetic_order": "none"}, "notes_on_the_results": {"notes": ["Relaxing moves Ag atoms by up to 1.3 Å, so the values are of a face that has rearranged, and may no longer end as it was cut.", "The face is weakly bound and r²SCAN lacks long-range dispersion forces, so its surface energy may be too low.", "The cut breaks 5.6 Ag–S (2.60 Å) bonds per nm², besides 5.6 Ag–S (3.28 Å) and 2.8 Ag–Ag (3.30 Å) contacts, for the two new faces together."]}, "run_times": {"this_property": ["The learned potential PET-OMat, first guess at the structure, which DFT may not use (26 atoms): 9 s on 4 vCPUs (AMD EPYC).", "The learned potential PET-OMat, screening and relaxations of candidate slabs, 3 runs (at most 128 atoms): from 1.9 min (1 face) to 8.9 min (17 faces) on 16 vCPUs, summing to 14 min.", "r²SCAN relaxation in a fixed cell, 6 runs (cell with vacuum): from 16 s (26 atoms, 9 k-points, 7 steps) to 92 s (78 atoms, 6 k-points, 8 steps) on 16 vCPUs (AMD EPYC), summing to 4.8 min.", "r²SCAN single point, 10 runs: from 9 s (26 atoms, 40 k-points) to 68 s (78 atoms, 8 k-points, cell with vacuum) on 16 vCPUs (AMD EPYC), summing to 4.1 min.", "r²SCAN single point, 2 runs (26 atoms): 17 s (4 k-points, cell with vacuum) and 26 s (32 k-points) on 4 vCPUs (AMD EPYC).", "r²SCAN single point with band energies, 3 runs (cell with vacuum): from 38 s (52 atoms, 16 k-points, bands at 20 k-points) to 1.9 min (78 atoms, 8 k-points, bands at 17 k-points) on 16 vCPUs (AMD EPYC), summing to 4.2 min.", "r²SCAN single point with band energies (26 atoms, 15 k-points, bands at 1 k-point): 13 s on 4 vCPUs (AMD EPYC).", "HSE06 single point with band energies (26 atoms, 15 k-points, bands at 2 k-points): 36 s on 16 vCPUs (AMD EPYC).", "HSE06 single point, 3 runs (cell with vacuum): from 37 s (26 atoms, 4 k-points) to 56 s (52 atoms, 2 k-points) on 16 vCPUs (AMD EPYC), summing to 2.2 min.", "Together these used 8.1 vCPU-hours.", "These runs were for 3 cuts of its faces together."]}}